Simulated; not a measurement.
{"material": "amorphous SiO₂/largely crystalline HfO₂ with an oxide layer of 50% C and 50% Gd", "family": "dipole layers between amorphous silica and largely crystalline hafnia", "design": {"dopant": "Gd", "codopant": "C", "share": 50}, "added_cations_1e14_per_cm2": {"C": 3.63, "Gd": 3.63}, "method": "Learned potentials made this structure. NEP89 quenched the two films, and PET-MAD relaxed them, and then, with every mass set to 25 u, melted the middle of the stack at 5000 K, held it at 3200 K for 4.5 ps, cooled it to 1400 K in 9 ps and then to 100 K, and relaxed it. r²SCAN in VASP at 420 eV (PAW, Γ point, dipole correction) then relaxed it for up to 12 steps, towards 0.12 eV/Å. Atoms tagged 0 stayed where the potentials put them, and those tagged 2 moved as one body. A threshold shift is the vacuum step of a blank, which is the same stack with a layer of HfO₂, less this stack's. The learned potential is poor for open 4f shells, so it melted Y in place of Gd, and only the DFT relaxation tells the two apart. There Gd is trivalent, with its 4f electrons held in the core, so their levels are left out of the gap. In trials with C alone, no chain of bonds joined the silica to the hafnia in 12 of 16 cells. The shift of such a cell is that of two separate faces with the oxide between them, and not of a bonded gate stack. About half of the carbon was free CO₂. Our DFT code has no PAW file of Eu, Gd or Yb with 4f in the core, so VASP calculated these cells. The undoped ones are our DFT code's.", "check_against_measurements": "This method missed its check: for six elements, differences between mean shifts were 0.32 V off, where 0.25 was allowed and predicting no change gives 0.44. That supports a large change's direction, and not its size. The other quantities are unchecked. No measured shift was compared for C. Measured with Gd alone, in other stacks: about −0.35 V from a cap of unknown dose, though +0.11 V without the gate's silicon overlayer (Caraveo-Frescas et al., Applied Physics Letters, 2012).", "limits": "There is no silicon channel, gate metal or fixed charge, and the layer was put at the interface by hand. The potentials have no explicit long-range electrostatics. PET-MAD's energies favour large dipoles more than r²SCAN's do, so it probably exaggerates differences between layers. The slab's free faces can set its gap. The melt's height is fixed by an assumed volume for each oxide, which the added thickness mostly repeats.", "note": "This is one small glass. Its step scatters from glass to glass by 0.6 to 1.2 V, depending on the layer, so only the mean of many is a prediction. A state's shares are of its weight inside VASP's PAW spheres, and another division would give other shares.", "zero_of_the_shifts": "The blank only adds HfO₂ to HfO₂, which should shift nothing, yet its vacuum step lies 0.26 ± 0.05 V from that of the stack with no layer, for an unknown cause. So the zero of these shifts is unsure by about that much, and those from the blank were mostly more negative than the measured ones.", "threshold_shift_of_all_cells_V": {"mean": -0.53, "standard_error": 0.09, "cells": 125, "mean_from_the_stack_with_no_layer": -0.276}, "r2SCAN": {"vacuum_step_hafnia_less_silica_eV": 0.363, "slab_gap_eV": 3.68, "highest_filled_state_shares": {"O": 0.94, "Si": 0.0, "Hf": 0.06, "C": 0.0, "Gd": 0.0}, "lowest_empty_state_shares": {"O": 0.51, "Si": 0.46, "Hf": 0.01, "C": 0.0, "Gd": 0.02}, "threshold_shift_V": -1.981, "largest_force_left_eV_per_angstrom": 0.18, "dopants": {"C": {"effective_coordination_number": 2.86, "oxygen_bond_angstrom": 1.281, "share_of_its_oxygens_on_Si": 0.25, "share_of_its_oxygens_on_Hf": 0.58}, "Gd": {"effective_coordination_number": 5.12, "oxygen_bond_angstrom": 2.302, "share_of_its_oxygens_on_Si": 0.45, "share_of_its_oxygens_on_Hf": 0.55}}, "Si_O_Si_bridges": 43, "oxygens_on_one_Si": 10, "O_O_bonds": 0}, "structure_from_the_learned_potentials": {"cell_angstrom": [10.5, 10.5, 30.0], "elements": "O O O O O O Si Si O Si Si O Si Si O O O Si O O O O O Si O Si O O O O O O Si O O Si Si Si O Si O O O O Si O O O Si O O Si Si Si O Si O O O Si O Si O O O Si O O O Si O O O Hf O Hf O O Hf O O O O O Hf Hf O O O O O O Hf O Hf O O O O Hf O O O O O O Hf Hf Hf Hf O O Hf O O O Hf Hf O O O Hf O O O Hf Hf Hf O Hf O O O Hf Hf O O Hf O O O O O Hf O O O O O O O C C O Gd C O O C O O Gd O Gd O Gd", "tags": "0100101101011100000011111000011001011101100101010000111000100011111111112112211222121222121121121111222111121211222221222121222221211211121121111111111111111111111111", "positions_angstrom": [[6.141, 8.973, 7.56], [0.273, 3.924, 12.554], [9.391, 1.949, 9.319], [10.166, 5.298, 6.513], [0.898, 7.8, 10.17], [6.963, 2.756, 8.672], [8.377, 3.215, 9.468], [1.048, 8.02, 14.505], [1.742, 6.793, 5.741], [4.344, 8.694, 10.711], [8.683, 5.002, 7.12], [8.729, 0.475, 11.392], [9.184, 4.262, 12.342], [3.383, 3.353, 14.595], [5.403, 3.307, 6.714], [3.148, 7.397, 7.918], [1.824, 9.548, 8.243], [3.17, 6.574, 6.514], [3.683, 3.306, 8.692], [4.172, 9.455, 9.309], [5.486, 9.54, 11.487], [9.155, 1.42, 13.838], [9.121, 5.867, 11.999], [3.805, 3.275, 10.378], [4.851, 7.172, 10.516], [0.199, 6.823, 6.264], [8.494, 9.266, 6.836], [4.538, 7.1, 5.785], [6.724, 8.22, 5.264], [4.445, 1.99, 11.167], [2.54, 4.415, 13.671], [7.877, 6.436, 6.898], [0.592, 8.653, 8.83], [2.344, 3.51, 11.054], [10.077, 9.801, 9.313], [9.022, 0.419, 9.805], [1.64, 7.586, 11.582], [6.589, 8.996, 12.52], [7.638, 0.006, 9.074], [7.7, 6.517, 11.73], [6.696, 1.828, 12.612], [3.407, 5.007, 6.765], [8.854, 4.558, 8.693], [1.902, 5.996, 11.708], [5.357, 8.448, 6.203], [5.113, 6.136, 14.546], [4.016, 9.436, 6.545], [3.23, 6.406, 18.928], [8.147, 7.855, 6.054], [7.968, 3.675, 6.434], [6.979, 1.038, 6.726], [7.304, 10.127, 7.547], [5.055, 1.708, 12.687], [5.449, 5.744, 10.124], [7.34, 10.05, 13.413], [4.506, 4.257, 7.681], [0.11, 7.644, 7.666], [5.345, 5.358, 8.594], [7.648, 8.102, 11.684], [3.329, 9.028, 7.993], [9.567, 7.525, 5.286], [6.842, 2.643, 7.062], [8.446, 3.514, 11.086], [0.94, 9.528, 15.113], [2.98, 8.521, 11.563], [8.058, 0.904, 12.827], [4.706, 4.546, 10.903], [4.405, 0.503, 13.52], [7.027, 5.83, 10.454], [1.792, 4.481, 12.231], [0.824, 8.038, 12.902], [0.371, 6.825, 15.309], [10.362, 3.57, 24.734], [5.875, 2.096, 17.636], [8.828, 6.14, 18.571], [10.36, 10.261, 23.209], [5.11, 9.142, 22.921], [5.595, 5.745, 18.357], [5.902, 9.565, 19.604], [5.11, 6.42, 22.722], [5.111, 3.891, 22.912], [6.858, 3.571, 24.731], [4.028, 10.427, 19.368], [8.61, 9.146, 22.916], [5.086, 6.236, 20.363], [6.86, 5.009, 23.202], [10.363, 6.377, 24.674], [10.358, 1.127, 24.685], [6.896, 1.033, 18.977], [1.609, 9.141, 22.917], [6.866, 5.218, 21.027], [6.993, 7.558, 19.94], [1.609, 7.668, 24.306], [4.741, 3.049, 13.653], [3.432, 4.694, 17.71], [8.611, 3.896, 22.92], [9.656, 8.142, 20.537], [10.31, 1.59, 16.911], [0.956, 7.926, 17.839], [2.846, 8.549, 18.802], [5.118, 1.17, 22.725], [8.61, 6.423, 22.719], [3.357, 8.817, 24.736], [7.026, 10.268, 21.111], [3.672, 8.262, 16.673], [1.068, 5.13, 18.667], [7.048, 7.05, 17.907], [1.61, 2.422, 24.31], [8.439, 1.126, 20.419], [5.11, 7.67, 24.308], [9.132, 9.827, 19.117], [8.407, 7.703, 14.381], [10.362, 5.007, 23.202], [3.361, 6.374, 24.678], [1.615, 6.418, 22.72], [10.358, 8.818, 24.733], [3.36, 10.255, 23.208], [0.195, 3.078, 18.303], [6.86, 6.377, 24.677], [6.861, 8.819, 24.734], [8.611, 1.175, 22.725], [2.919, 1.455, 18.482], [1.612, 3.888, 22.916], [6.987, 3.033, 16.396], [3.362, 3.568, 24.733], [3.361, 5.007, 23.203], [8.609, 7.673, 24.304], [5.112, 2.423, 24.307], [3.363, 1.126, 24.677], [8.536, 6.276, 20.625], [1.606, 1.168, 22.727], [4.447, 1.052, 16.775], [2.083, 10.309, 17.616], [6.86, 10.261, 23.209], [10.462, 6.241, 17.25], [10.208, 4.302, 16.598], [8.812, 7.89, 16.604], [8.611, 2.423, 24.311], [2.34, 2.122, 14.83], [10.331, 5.395, 21.046], [6.865, 1.128, 24.685], [7.458, 6.307, 15.891], [2.195, 3.152, 17.438], [1.693, 6.135, 20.492], [3.419, 5.228, 21.088], [9.136, 2.722, 19.571], [4.46, 3.104, 18.648], [2.756, 7.815, 14.721], [4.54, 8.143, 20.137], [6.314, 8.862, 17.8], [4.182, 3.995, 15.873], [5.764, 6.746, 13.715], [9.643, 9.332, 20.219], [5.669, 8.021, 13.538], [10.347, 2.748, 15.018], [8.251, 7.329, 15.515], [2.874, 6.203, 16.267], [1.812, 8.079, 20.367], [3.121, 7.383, 15.938], [6.613, 6.036, 12.965], [1.342, 1.904, 19.49], [6.54, 4.251, 14.783], [8.517, 4.019, 13.782], [10.484, 9.848, 17.077], [10.075, 10.296, 20.989], [3.201, 0.035, 15.271]]}, "structure_after_r2SCAN": {"cell_angstrom": [10.5, 10.5, 30.0], "elements": "O O O O O O Si Si O Si Si O Si Si O O O Si O O O O O Si O Si O O O O O O Si O O Si Si Si O Si O O O O Si O O O Si O O Si Si Si O Si O O O Si O Si O O O Si O O O Si O O O Hf O Hf O O Hf O O O O O Hf Hf O O O O O O Hf O Hf O O O O Hf O O O O O O Hf Hf Hf Hf O O Hf O O O Hf Hf O O O Hf O O O Hf Hf Hf O Hf O O O Hf Hf O O Hf O O O O O Hf O O O O O O O C C O Gd C O O C O O Gd O Gd O Gd", "tags": "0100101101011100000011111000011001011101100101010000111000100011111111112112211222121222121121121111222111121211222221222121222221211211121121111111111111111111111111", "positions_angstrom": [[6.141, 8.973, 7.56], [0.283, 3.916, 12.358], [9.391, 1.949, 9.319], [10.166, 5.298, 6.513], [0.94, 7.74, 10.099], [6.963, 2.756, 8.672], [8.372, 3.212, 9.459], [0.935, 7.955, 14.342], [1.742, 6.793, 5.741], [4.355, 8.683, 10.706], [8.683, 5.002, 7.12], [8.714, 0.476, 11.384], [9.206, 4.292, 12.247], [3.351, 3.272, 14.505], [5.403, 3.307, 6.714], [3.148, 7.397, 7.918], [1.824, 9.548, 8.243], [3.17, 6.574, 6.514], [3.683, 3.306, 8.692], [4.172, 9.455, 9.309], [5.519, 9.522, 11.444], [9.158, 1.418, 13.816], [9.172, 5.885, 11.86], [3.874, 3.247, 10.359], [4.837, 7.15, 10.518], [0.199, 6.823, 6.264], [8.494, 9.266, 6.836], [4.538, 7.1, 5.785], [6.724, 8.22, 5.264], [4.526, 1.924, 11.052], [2.439, 4.35, 13.66], [7.877, 6.436, 6.898], [0.592, 8.653, 8.83], [2.428, 3.463, 11.056], [10.077, 9.801, 9.313], [9.022, 0.419, 9.809], [1.664, 7.544, 11.516], [6.617, 8.986, 12.492], [7.638, 0.006, 9.074], [7.757, 6.563, 11.634], [6.698, 1.839, 12.626], [3.407, 5.007, 6.765], [8.854, 4.558, 8.693], [1.996, 5.968, 11.65], [5.357, 8.448, 6.203], [4.96, 6.019, 14.214], [4.016, 9.436, 6.545], [3.079, 6.391, 18.687], [8.147, 7.855, 6.054], [7.968, 3.675, 6.434], [6.979, 1.038, 6.726], [7.304, 10.127, 7.547], [5.053, 1.647, 12.601], [5.488, 5.745, 10.119], [7.337, 10.044, 13.408], [4.506, 4.257, 7.681], [0.11, 7.644, 7.666], [5.345, 5.358, 8.594], [7.682, 8.146, 11.602], [3.329, 9.028, 7.993], [9.567, 7.525, 5.286], [6.842, 2.643, 7.062], [8.386, 3.521, 11.057], [0.829, 9.467, 14.911], [2.976, 8.518, 11.537], [8.058, 0.899, 12.826], [4.798, 4.505, 10.889], [4.409, 0.423, 13.389], [7.075, 5.903, 10.341], [1.814, 4.458, 12.171], [0.725, 7.978, 12.74], [0.283, 6.729, 15.115], [10.222, 3.482, 24.423], [5.769, 2.126, 17.453], [8.671, 6.084, 18.302], [10.22, 10.172, 22.898], [4.971, 9.054, 22.61], [5.432, 5.685, 18.083], [5.775, 9.516, 19.308], [4.97, 6.332, 22.411], [4.971, 3.802, 22.601], [6.719, 3.482, 24.42], [3.909, 10.382, 19.136], [8.47, 9.057, 22.605], [4.957, 6.195, 20.128], [6.721, 4.92, 22.891], [10.223, 6.288, 24.363], [10.218, 1.038, 24.374], [6.725, 0.985, 18.745], [1.47, 9.052, 22.606], [6.72, 5.162, 20.73], [6.84, 7.484, 19.658], [1.47, 7.58, 23.994], [4.658, 2.996, 13.502], [3.339, 4.666, 17.545], [8.472, 3.807, 22.609], [9.496, 8.063, 20.219], [10.282, 1.594, 16.765], [0.85, 7.893, 17.602], [2.727, 8.509, 18.576], [4.978, 1.081, 22.414], [8.471, 6.334, 22.408], [3.218, 8.728, 24.425], [6.901, 10.155, 20.821], [3.586, 8.194, 16.469], [0.951, 5.108, 18.451], [6.895, 6.99, 17.649], [1.471, 2.333, 23.999], [8.281, 1.045, 20.174], [4.97, 7.581, 23.997], [8.945, 9.788, 18.844], [8.405, 7.614, 14.133], [10.223, 4.918, 22.891], [3.221, 6.285, 24.367], [1.475, 6.329, 22.409], [10.219, 8.729, 24.422], [3.221, 10.166, 22.896], [0.099, 3.063, 18.162], [6.72, 6.288, 24.366], [6.721, 8.73, 24.423], [8.472, 1.087, 22.414], [2.836, 1.438, 18.276], [1.473, 3.8, 22.605], [6.963, 2.99, 16.236], [3.222, 3.479, 24.422], [3.222, 4.918, 22.892], [8.47, 7.584, 23.993], [4.972, 2.334, 23.996], [3.223, 1.037, 24.366], [8.395, 6.214, 20.346], [1.467, 1.08, 22.416], [4.388, 1.039, 16.601], [2.009, 10.295, 17.372], [6.721, 10.172, 22.898], [10.34, 6.206, 17.059], [10.094, 4.286, 16.456], [8.689, 7.83, 16.37], [8.471, 2.334, 24.0], [2.332, 2.018, 14.68], [10.188, 5.338, 20.747], [6.725, 1.04, 24.374], [7.299, 6.287, 15.611], [2.088, 3.136, 17.21], [1.554, 6.113, 20.245], [3.284, 5.17, 20.789], [9.017, 2.613, 19.328], [4.331, 3.07, 18.489], [2.646, 7.749, 14.525], [4.421, 8.096, 19.847], [6.19, 8.8, 17.506], [4.171, 3.906, 15.763], [5.715, 6.68, 13.52], [9.486, 9.266, 19.93], [5.698, 7.977, 13.473], [10.452, 2.774, 14.907], [8.16, 7.271, 15.275], [2.825, 6.112, 16.045], [1.674, 8.057, 20.111], [3.041, 7.302, 15.73], [6.632, 6.022, 12.798], [1.279, 1.898, 19.299], [6.528, 4.142, 14.574], [8.576, 4.051, 13.688], [10.363, 9.851, 16.866], [9.935, 10.22, 20.705], [3.157, -0.088, 15.147]]}, "run_times": ["melt and quench of 2 cells with the learned potential PET-MAD, 64 runs (166 atoms): 3,452 to 7,091 s each on 4 vCPUs (AMD EPYC).", "r²SCAN relaxation in VASP, 126 runs (166 atoms): 1,033 to 8,499 s each on 16 vCPUs (AMD EPYC, Intel Xeon).", "HSE06 single point in VASP, 4 runs (166 atoms): 1,476 to 3,916 s each on 16 vCPUs (AMD EPYC)."]}